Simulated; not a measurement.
{"formula": "RhPt2Cu5", "space_group": "I4/mmm", "property": "plasma frequency and Fermi velocity", "method": {"name": "r²SCAN", "program": "The DFT code and BoltzTraP2 26.3.1", "known_error": "In our tests on 28 metals, its plasma frequencies missed the measured ones by 13% in the median and were mostly too high, most of all in the magnets Fe and FeSn, at 1.7 and 2.6 times the measured."}, "notes": ["BoltzTraP2 interpolated the bands from 3349 irreducible k-points. The sums over the Fermi surface are at 300 K, without spin–orbit coupling. The plasma frequency is Drude's, unscreened. All electrons are taken to have one mean free path λ, which isn't calculated. Correlations that make electrons heavier are left out."], "structure": {"cell": {"a": 5.365, "c": 7.141}, "sites": [["Rh", "2a", 0, 0, 0], ["Pt", "4c", 0, 0.5, 0], ["Cu", "2b", 0, 0, 0.5], ["Cu", "8f", 0.25, 0.25, 0.25]], "relaxed_in": "r²SCAN", "starting_structure": "a calculated one from the Alexandria database"}, "values": {"plasma_frequency_eV": 5.36, "rms_fermi_velocity_1e5_m_per_s": 4.13, "resistivity_times_mean_free_path_1e-16_ohm_m2": 8.11, "lowest_plasma_frequency_eV": 5.35, "highest_plasma_frequency_eV": 5.38, "resistivity_times_mean_free_path_along_best_axis_1e-16_ohm_m2": 8.08, "resistivity_times_mean_free_path_along_worst_axis_1e-16_ohm_m2": 8.17}, "ground_state": {"method": "r²SCAN", "program": "dft", "energy_above_hull_meV_per_atom": 63, "magnetic_order": "none"}, "notes_on_the_results": {"notes": ["The plasma frequency is 5.35 eV in the ab plane and 5.38 along c, with a root mean square of 5.36. On their own k-mesh, these sums have 0.83 states per eV and atom at the Fermi level.", "The resistivity times λ is 8.08 × 10⁻¹⁶ Ω m² in the ab plane and 8.17 along c, with a harmonic mean of 8.11."]}, "run_times": {"this_property": ["r²SCAN single point with band energies, 2 runs (8 atoms, 432 k-points): 10 s (bands at 75 k-points) and 14 s (bands at 183 k-points) on 4 vCPUs (AMD EPYC).", "r²SCAN single point with band energies, 11 runs (8 atoms, 432 k-points): from 8 s (bands at 320 k-points) to 27 s (bands at 838 k-points) on 16 vCPUs, summing to 3.0 min.", "BoltzTraP2, band interpolation and Boltzmann transport, 4 runs (8 atoms, 10 bands): from 15 s (452 irreducible k-points) to 24 s (1,183 irreducible k-points) on 4 vCPUs (Intel Xeon), summing to 75 s.", "BoltzTraP2, band interpolation and Boltzmann transport (8 atoms, 10 bands, 3,349 irreducible k-points): 64 s on 32 vCPUs (AMD EPYC).", "Together these used 90 vCPU-minutes."]}}